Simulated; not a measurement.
{"formula": "Cu2MnZr8(PO4)12", "space_group": "P-1", "property": "effective masses", "method": {"name": "r²SCAN+U without spin–orbit coupling or phonons, as the bare bands' conductivity masses, averaged over each edge's carriers at 300 K", "program": "The DFT code and BoltzTraP2 26.3.1"}, "notes": ["A carrier's mass is the harmonic mean over directions.", "The distance to the next band is the least at one k-point, among the states within 0.1 eV of the edge.", "A density-of-states mass is that of one band with both spins which would hold as many carriers.", "The moments are held in their order, which a real crystal may have lost at 300 K. Another order, even of nearly the same energy, can halve or double a heavy mass.", "Values are capped at 50 mₑ. A heavier mass is only rough, and the interpolation's noise can make it far too light.", "The calculated cell is nearly 2 copies of a smaller one. That folds the bands, so the next band can be the same one, brought from another wavevector.", "These masses can depend strongly on the U, and with the same U two codes differed by a quarter in one of our tests. Real carriers in such a crystal may hop as small polarons, which are left out.", "The remaining notes are on the crystal's structure and ground state.", "r²SCAN binds monovalent Cu in oxides too weakly against divalent Cu and the metal, by about 0.1 eV for each Cu atom in our test against measurement. So it makes Cu₂O unstable against CuO and Cu, though the real one is stable.", "In our tests on oxides of divalent Mn or Ni, the gap in r²SCAN with a U was mostly too narrow, by up to 1.8 eV.", "r²SCAN+U can choose the wrong magnetic order, or give one to a crystal that really has none."], "caution": "Some of these results are doubtful; see the notes after them.", "structure": {"cell": {"a": 8.932, "b": 8.975, "c": 15.485, "alpha": 89.89, "beta": 106.75, "gamma": 120.16}, "sites": [["Cu", "2i", 0.44, 0.1653, 0.6652], ["Mn", "1a", 0, 0, 0], ["Zr", "2i", 0.1283, 0.8367, 0.4259], ["Zr", "2i", 0.1489, 0.3707, 0.93], ["Zr", "2i", 0.3618, 0.3968, 0.3176], ["Zr", "2i", 0.3616, 0.909, 0.8204], ["P", "2i", 0.0354, 0.5115, 0.267], ["P", "2i", 0.0338, 0.0234, 0.7751], ["P", "2i", 0.2436, 0.7763, 0.0178], ["P", "2i", 0.249, 0.2619, 0.516], ["P", "2i", 0.4515, 0.3569, 0.1226], ["P", "2i", 0.4605, 0.8716, 0.6212], ["O", "2i", -0.0064, 0.8738, 0.2995], ["O", "2i", 0.0006, 0.3954, 0.8136], ["O", "2i", 0.052, 0.1055, 0.8693], ["O", "2i", 0.0605, 0.6084, 0.3552], ["O", "2i", 0.0798, 0.7916, 0.0222], ["O", "2i", 0.0997, 0.2808, 0.5331], ["O", "2i", 0.1298, 0.1647, 0.2478], ["O", "2i", 0.129, 0.6749, 0.7527], ["O", "2i", 0.1852, 0.5831, 1.0002], ["O", "2i", 0.1898, 0.0709, 0.495], ["O", "2i", 0.2109, 0.5135, 0.275], ["O", "2i", 0.2118, 0.0275, 0.786], ["O", "2i", 0.2653, 0.273, 0.0426], ["O", "2i", 0.2847, 0.8006, 0.5403], ["O", "2i", 0.3011, 0.8654, 0.9396], ["O", "2i", 0.3077, 0.3582, 0.4397], ["O", "2i", 0.3722, 0.9856, 0.3984], ["O", "2i", 0.3936, 0.5025, 0.909], ["O", "2i", 0.3991, 0.8613, 0.1088], ["O", "2i", 0.4175, 0.3441, 0.6082], ["O", "2i", 0.4403, 0.4454, 0.2022], ["O", "2i", 0.4395, 0.9627, 0.7004], ["O", "2i", 0.4882, 0.2122, 0.1482], ["O", "2i", 0.4863, 0.7227, 0.6524]], "relaxed_in": "r²SCAN+U (U = 1.7 eV on Mn)", "starting_structure": "a calculated one from the Materials Project"}, "values": {"electron_mass_mₑ": 14, "electron_masses_by_direction_mₑ": {"at 16° from b": 6.3, "at 14° from a": 18, "normal to the ab plane": "over 50"}, "electron_density_of_states_mass_mₑ": 4.8, "effective_density_of_conduction_states_at_300_K_per_cm3": 2.6e+20, "distance_to_the_next_conduction_band_of_its_spin_eV": 0.22, "distance_to_the_conduction_bottom_of_the_other_spin_eV": 0.3, "hole_mass_mₑ": "over 50", "hole_masses_by_direction_mₑ": {"at 10° from b": "over 50", "at 20° from a": "over 50", "normal to the ab plane": "over 50"}, "hole_density_of_states_mass_mₑ": 19, "effective_density_of_valence_states_at_300_K_per_cm3": 2e+21, "distance_to_the_next_valence_band_of_its_spin_eV": 0.0, "distance_to_the_valence_top_of_the_other_spin_eV": 0.0}, "ground_state": {"method": "r²SCAN+U", "program": "dft", "energy_above_hull_meV_per_atom": 12, "magnetic_order": "ferromagnetic", "kind_of_order_is_decided_in_this_method": false}, "notes_on_the_results": {"notes": ["Electrons: 6.34 mₑ at 16° from b, 18.0 at 14° from a and 8700 normal to the ab plane, with a harmonic mean of 14.1. Their density-of-states mass, that of one band with both spins which would hold as many carriers as all their valleys do, is 4.77 mₑ. At the edge's own wavevector, the next band of its spin lies 0.52 eV higher. Among the states within 0.1 eV of the edge, that vertical distance falls to about 0.22 eV. The other spin's edge lies about 0.30 eV higher.", "Holes: 99 mₑ at 10° from b, 240 at 20° from a and 4500 normal to the ab plane, with a harmonic mean of 210. Their density-of-states mass, that of one band with both spins which would hold as many carriers as all their valleys do, is 18.7 mₑ. At the edge's own wavevector, the next band of its spin lies 0.02 eV lower. Among the states within 0.1 eV of the edge, that vertical distance falls to zero. The other spin's edge lies at about the same level.", "The remaining notes are on the crystal's structure and ground state.", "The magnetic order is undecided, since the lowest states are too close to rank with confidence. The spins lie 8.9 Å or more apart and hardly couple, so they would be paramagnetic at all but the lowest temperatures."], "on_the_method": {"known_error": "We have no test on magnets or on bands as narrow as its electrons' and holes', whose masses depend strongly on the functional and the U, and whose real carriers often hop as small polarons."}}, "run_times": {"this_property": ["r²SCAN+U single point with band energies, 6 runs (71 atoms, 72 k-points, spin-polarised): from 3.8 min (bands at 31 k-points) to 13 min (bands at 160 k-points) on 16 vCPUs (Intel Xeon), summing to 54 min.", "BoltzTraP2, band interpolation and Boltzmann transport (71 atoms, 16 bands, 142 irreducible k-points): 5 s on 4 vCPUs (AMD EPYC).", "Together these used 14 vCPU-hours."]}}